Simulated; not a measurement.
{"formula": "HoVO4", "space_group": "I4_1/a", "property": "relaxed structure and formation energy", "method": {"name": "r²SCAN", "program": "our DFT code", "known_error": "On compounds of trivalent lanthanides with 4f in the core in our tests, it missed measured volumes by 1.5% and five formation enthalpies by 0.1 eV per atom on average. Its competing phases and elements may have used any of our builds. Put on one zero, their energies agreed within 0.13 meV per atom in nine of ten, but about one magnetic run in fifty ended in another state."}, "notes": ["A learned potential took the relaxation's first steps, and DFT finished it. No distortion of lower symmetry was looked for, except any that an order of spins or orbitals brings, so the crystal may be unstable against one.", "The hull is built from a list of measured and predicted phases of these elements, in the same method. Most of those were relaxed by a learned potential and then loosely by DFT, which in a few left the potential's cell as it was.", "The formation energy is relative to hcp Ho (taken without spin, though weak 5d moments would lower that metal by about 20 meV per atom in r²SCAN with 4f frozen), bcc V and O₂ molecules.", "A real form can lie above another if it is made at high pressure or temperature. DFT can also misrank two forms, as r²SCAN puts rutile above anatase, and hcp Co above bcc.", "Ho is calculated as trivalent, with its 4f electrons held in the core, so their moment and levels are left out. Its PAW file is pslibrary's, regenerated with an added f projector that was set by agreement with VASP.", "Holding 4f in the core leaves false steps in formation energy from one lanthanide to the next. In our tests against measurement, and relative to La₂O₃, the sesquioxides in plain r²SCAN are bound too weakly by 0.4 eV for each Pr, 0.25 for Nd and 0.1 for Sm, and too strongly by up to 0.1 for Tb to Er and 0.2 for Tm. Gd's and Lu's, with 4f in the valence, are 0.15 and 0.2 too weak on that scale. The steps are smaller in alloys. The energy above the hull mostly cancels these steps. A frozen 4f shell overstates the lanthanides' contraction. In our r²SCAN tests against measured cells, insulators' volumes were typically 2% too large with Pr or Nd and 1 to 2% too small with Dy to Tm, against 0.5% too large with Y, La or Lu.", "The gap in r²SCAN is usually too narrow, but the 4f levels that are left out, above all Pr's and Tb's, can really lie inside a wide gap, and make the real one narrower still."], "values": {"formation_energy_eV_per_atom": -3.299, "energy_above_hull_meV_per_atom": 22, "band_gap_eV": 3.09, "gap_is_direct": true, "least_direct_gap_eV": 3.09, "density_g_per_cm3": 6.68, "volume_Å3_per_atom": 11.6, "magnetic_order_without_4f_moments": "none", "dimensions_of_bonding": 3, "is_polar": false, "nearest_neighbours_Å": {"V–O": 1.72, "Ho–O": 2.33}, "neighbours": {"Ho": "8 O (4 at 2.33 and 4 at 2.36 Å) [HoO₈ triangular dodecahedron]", "V": "4 O at 1.72 Å [VO₄ tetrahedron, angles 106 to 117°]", "O": "1 V at 1.72 Å and 2 Ho at 2.33 and 2.36 Å"}, "shortest_distances_of_other_pairs_Å": {"Ho–V": 3.54, "Ho–Ho": 3.74, "V–V": 3.74}, "lowest_mixture_of_other_formulas": [{"formula": "Ho5V2O12", "space_group": "C2/m", "share_of_atoms": 0.633, "formation_energy_eV_per_atom": -3.567, "structure_is_from": "Alexandria"}, {"formula": "V2O5", "space_group": "P4/n", "share_of_atoms": 0.35, "formation_energy_eV_per_atom": -2.478, "structure_is_from": "our own calculations"}, {"formula": "O2", "space_group": "C2/m", "share_of_atoms": 0.017, "formation_energy_eV_per_atom": -0.028, "structure_is_from": "the Materials Project"}], "energy_above_that_mixture_meV_per_atom": -172}, "measured": ["The measured bulk modulus is 160 GPa, at room temperature, by x-ray diffraction under pressure (quoted by Errandonea and Garg, arXiv:1805.12418, 2018).", "Measured on HoVO4 (I41/amd): band gap 3.79 eV (optical absorption).", "Measured on HoVO4 (I41/amd): volume 12.98 Å³/atom (diffraction).", "Measured on HoVO4 (I41/amd): volume 13.30 Å³/atom (diffraction)."], "structure": {"origin_choice": 2, "cell": {"a": 5.004, "c": 11.116}, "sites": [["Ho", "4a", 0, 0.25, 0.125], ["V", "4b", 0, 0.25, 0.625], ["O", "16f", 0.1465, 0.0045, 0.2942]], "relaxed_in": "r²SCAN", "before_relaxation": {"source": "a calculated one from the Materials Project", "space_group": "I4_1/a", "origin_choice": 2, "cell": {"a": 5.002, "c": 11.107}, "sites": [["Ho", "4a", 0, 0.25, 0.125], ["V", "4b", 0, 0.25, 0.625], ["O", "16f", 0.1477, 0.0056, 0.2939]]}}, "notes_on_the_results": {"notes": ["Through its 8 O, Ho shares edges with 4 Ho, and corners with 8 V. Through its 4 O, V shares corners with 8 Ho.", "The crystal lies 22 meV per atom above another structure of this formula, a measured one (COD 1526061) in space group I4_1/amd. That structure has a formation energy of −3.321 eV per atom and 13.1 Å³ per atom, and is listed with 12 atoms in its primitive cell. On its own mesh of k-points, that structure's gap is 3.3 eV in r²SCAN.", "The V₂O₅ in the mixture lies 12 meV per atom below a measured form, which is in space group Pmmn (COD 2020756).", "The relaxed crystal is itself among the listed phases, one from the Materials Project, and the Materials Project or the COD lists a sample in its space group.", "No moments survive from a start with parallel spins.", "The band gap is direct, at Γ."]}, "run_times": {"relaxation_and_ground_state": ["The learned potential PET-OMat, first guess at the structure, which DFT may not use (12 atoms): 7 s on 4 vCPUs (Intel Xeon).", "Our DFT code, r²SCAN single point, 2 runs (12 atoms): 12 s (75 k-points, spin-polarised) and 16 s (288 k-points) on 4 vCPUs (AMD EPYC).", "Our DFT code, r²SCAN relaxation (12 atoms, 75 k-points, 6 steps): 13 s on 4 vCPUs (AMD EPYC).", "Our DFT code, r²SCAN single point with band energies, 2 runs (12 atoms, 75 k-points): 7 s (bands at 3 k-points) and 16 s (bands at 80 k-points) on 4 vCPUs (AMD EPYC).", "Together these used 4.7 vCPU-minutes."]}}